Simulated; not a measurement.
{"formula": "AgMo3O6(PO4)2", "space_group": "P2_1/m", "property": "surface energy and band edges", "of": {"face": "(1 0 -1)", "termination": "O, with MoO3 at 0.21 Å beneath it as cut"}, "method": {"name": "r²SCAN+U (U = 2.7 eV on Mo) on a slab, with HSE06 for the band edges that are marked so", "program": "dft", "known_error": "Magnets with a gap are untested, and on ten faces of other crystals ionisation energies were on average 0.8 eV too low in r²SCAN and 0.4 eV off in HSE06, and up to 1.7 and 1.1 too low. No slab in those tests had a U."}, "notes": ["Those differ slightly, which adds to the error of any difference between the runs, and can by itself fail a check.", "The slab was started in the crystal's magnetic order, and no other was tried at the face.", "The band edges are the crystal's own, and leave out the face's states in the gap.", "The moments are sizes, for each element's outermost atoms, however deep those lie. Each is within a sphere whose radius is about 0.4 of its atom's shortest bond, so a change in that bond at the face changes the value by that alone.", "The slab is bare and stoichiometric. A learned potential (PET-OMat) chose its cut and starting positions, from which r²SCAN+U relaxed it, with its middle held. A reconstruction may have been missed.", "The remaining notes are on the crystal's structure and ground state.", "The gap in r²SCAN+U may be too narrow, but a U on Mo or W can also open a gap in a crystal that is really a metal.", "r²SCAN+U can choose the wrong magnetic order, or give one to a crystal that really has none.", "A U can give moments to a compound with one d electron that really has none, as it does the metal SrVO₃, and VO₂, whose ions really pair."], "caution": "Some of these results are doubtful; see the notes after them.", "values": {"surface_energy_J_per_m2": 0.47, "ionisation_energy_eV": 7.02, "electron_affinity_eV": 5.26, "ionisation_energy_hse06_eV": 7.2, "electron_affinity_hse06_eV": 5.12, "gap_at_face_eV": 1.37, "filled_surface_states_above_valence_top_eV": 0.38, "tensile_surface_stress_averaged_over_directions_N_per_m": 0.3, "outer_atoms_move_out_from_slab_middle_A": {"O": 0.87}, "moment_within_spheres_of_topmost_atoms_μB": {"Mo": 0.41}, "their_moment_within_spheres_in_the_crystal_μB": {"Mo": 0.05}}, "structure": {"cell": {"a": 8.147, "b": 6.404, "c": 10.541, "beta": 110.93}, "sites": [["Ag", "2e", -0.016, 0.25, 0.2333], ["Mo", "2e", 0.3292, 0.25, 0.8765], ["Mo", "2e", 0.7485, 0.25, 0.5059], ["Mo", "2e", 0.7647, 0.25, 0.8289], ["P", "2e", 0.3435, 0.25, 0.5607], ["P", "2e", 0.3775, 0.25, 0.1999], ["O", "2e", 0.2747, 0.25, 0.6782], ["O", "2e", 0.4452, 0.25, 0.0814], ["O", "2e", 0.5332, 0.25, 0.3329], ["O", "2e", 0.5443, 0.25, 0.6139], ["O", "2e", 0.5696, 0.25, 0.8836], ["O", "2e", 0.8736, 0.25, 0.7022], ["O", "2e", 0.9026, 0.25, 0.4345], ["O", "2e", 0.9369, 0.25, 0.9756], ["O", "4f", 0.2079, 0.0307, 0.8709], ["O", "4f", 0.2581, 0.06, 0.1906], ["O", "4f", 0.2693, 0.0594, 0.4706]], "relaxed_in": "r²SCAN+U (U = 2.7 eV on Mo)", "starting_structure": "a measured one from the Crystallography Open Database", "slab": {"atoms": 120, "thickness_A": 22.3, "surface_cell": {"a": 6.4, "b": 10.78, "gamma": 90.0}}}, "ground_state": {"method": "r²SCAN+U", "program": "dft", "energy_above_hull_meV_per_atom": 4, "magnetic_order": "ferromagnetic", "kind_of_order_is_decided_in_this_method": false}, "notes_on_the_results": {"notes": ["Relaxing moves O atoms by up to 1.1 Å, so the values are of a face that has rearranged, and may no longer end as it was cut.", "In HSE06 the crystal and the slab may have their open shells in different states, so its band edges are less sure.", "The cut breaks 5.8 Ag–O (2.72 Å) and 5.8 Mo–O (1.85 to 2.33 Å) bonds per nm², for the two new faces together.", "In the slab's middle, the orbitals that have a U started from the crystal's own filling. Near its faces they went on from a thinner slab's, which had started from that too. The free atoms were slightly shaken. Some or all of the outer Mo ions ended in another filling than the crystal's. The outer ions' other fillings weren't searched, and one may lie lower.", "Another cut of this face gives 0.42 J/m².", "The remaining notes are on the crystal's structure and ground state.", "The magnetic order is undecided, since the lowest states are too close to rank with confidence.", "The gap depends on the order: in r²SCAN+U and on the same k-points, another state, with opposed spins and no net moment, has a gap that is 0.16 eV wider."]}, "run_times": {"this_property": ["The learned potential PET-OMat, first guess at the structure, which DFT may not use (40 atoms): 21 s on 4 vCPUs (AMD EPYC).", "The learned potential PET-OMat, screening and relaxations of candidate slabs, 4 runs: from 5.3 min (at most 96 atoms, 1 face) to 20 min (at most 200 atoms, 7 faces) on 16 vCPUs (AMD EPYC), summing to 40 min.", "r²SCAN+U relaxation in a fixed cell, 10 runs (spin-polarised): from 78 s (40 atoms, 32 k-points, 7 steps) to 6.8 min (120 atoms, 6 k-points, cell with vacuum, 9 steps) on 16 vCPUs (AMD EPYC), summing to 34 min.", "r²SCAN+U single point, 13 runs (spin-polarised): from 24 s (40 atoms, 32 k-points) to 3.6 min (120 atoms, 8 k-points, cell with vacuum) on 16 vCPUs (AMD EPYC), summing to 18 min.", "r²SCAN+U single point with band energies, 4 runs (spin-polarised): from 13 s (40 atoms, 18 k-points, bands at 1 k-point) to 6.7 min (120 atoms, 8 k-points, bands at 17 k-points, cell with vacuum) on 16 vCPUs (AMD EPYC), summing to 18 min.", "HSE06 single point with band energies (40 atoms, 18 k-points, bands at 3 k-points, spin-polarised): 77 s on 32 vCPUs (AMD EPYC).", "PBEsol+U single point, 2 runs (40 atoms, 9 k-points, spin-polarised): 16 to 17 s each on 4 vCPUs (AMD EPYC).", "PBEsol+U search for the lowest filling of the orbitals (40 atoms, 9 k-points, spin-polarised, light settings): 85 s on 4 vCPUs (AMD EPYC).", "HSE06 single point with band energies (40 atoms, 18 k-points, bands at 3 k-points, spin-polarised): 6.2 min on 32 vCPUs (AMD EPYC).", "HSE06 single point, 3 runs (80 atoms, 4 k-points, spin-polarised, cell with vacuum): 49 to 78 min each on 32 vCPUs (AMD EPYC), summing to 3.0 h.", "Together these used 129 vCPU-hours.", "These runs were for 4 cuts of its faces together."]}}